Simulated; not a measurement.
{"formula": "Sc2Pt4ZnSi3", "space_group": "P-4m2", "property": "optical response and colour of a metal", "method": {"name": "r²SCAN", "program": "dft", "known_error": "In our tests on 21 metals, its reflectance near 633 nm missed the measured one by 4 percentage points in the median, but by 19 to 28 in copper, TiN and AuAl₂, and in an earlier test by 38 in VN."}, "notes": ["The spectrum is that of independent particles, without local fields or spin–orbit coupling. The free electrons' damping isn't calculated, but taken as 0.1 eV. The transitions between bands are smeared by 0.1 eV, and their lifetimes, which would smooth peaks and dips, are left out.", "A reflectance is a flat surface's at normal incidence, and the colour is that of its mirror reflection in daylight. They and ε are means over polarisations. The film is free-standing and has that mean ε, and the sunlight is AM1.5G. The sphere is far smaller than the wavelength, and a value for a range is a mean over photon energy.", "The lowest plasmon is taken as the first energy at which ε₁ rises through zero with an ε₂ under 2, or under 5 if that zero is sharp. The strongest peak of energy loss can lie far higher. Over 8 eV ε₁ often grazes zero, so the plasmon can be many eV wide, and another zero could have counted. Its energy hasn't been tested against measurement."], "values": {"unscreened_plasma_energy_of_free_electrons_eV": 4.01, "least_unscreened_plasma_energy_over_polarisations_eV": 3.41, "polarisation_of_plasmon_and_onset": "across c", "lowest_plasmon_eV": 18.81, "interband_onset_eV": null, "reflectance_percent": {"450 nm": 43, "550 nm": 46, "633 nm": 51, "650 nm": 52}, "permittivity_at_633_nm": {"ε1": -2.0, "ε2": 14}, "interband_ε2": {"0.5 eV": 77, "0.75 eV": 38, "1 eV": 27, "1.25 eV": 21, "1.5 eV": 17, "2 eV": 13, "3 eV": 12, "5 eV": 7.1}, "plasmonic_quality_−ε1/ε2_at_633_nm": 0.14, "colour_CIELAB": {"L*": 74, "a*": 2, "b*": 4, "C*": 5}, "sunlight_absorbed_by_an_opaque_piece_percent": 44, "daylight_through_a_10_nm_film_percent": 33, "width_of_hyperbolic_range_eV": 0.0, "absorption_of_a_small_sphere_in_water_um2_per_um3": {"400 to 700 nm": 17, "700 to 1350 nm": 7.1}, "mean_interband_ε2_from_800_to_2500_nm": 32}, "structure": {"cell": {"a": 3.963, "c": 10.434}, "sites": [["Sc", "2g", 0, 0.5, 0.2508], ["Pt", "1a", 0, 0, 0], ["Pt", "1b", 0.5, 0.5, 0], ["Pt", "2g", 0, 0.5, 0.6441], ["Zn", "1c", 0.5, 0.5, 0.5], ["Si", "1d", 0, 0, 0.5], ["Si", "2g", 0, 0.5, 0.8622]], "relaxed_in": "r²SCAN", "starting_structure": "a calculated one from the Alexandria database"}, "ground_state": {"method": "r²SCAN", "program": "dft", "energy_above_hull_meV_per_atom": 90, "magnetic_order": "none"}, "notes_on_the_results": {"notes": ["The free electrons' plasma energy is 4.01 eV (4.3 across c and 3.4 along c). The plasmon is given for light polarised across c, where the crystal conducts best. That polarisation's ε₁ first rises through zero at 1.39 eV, but with an ε₂ of 12 that is too damped to count as a plasmon. The lowest zero that is sharp, or has little loss, is the plasmon at 18.81 eV.", "For light polarised across c, the ε₂ of the transitions between bands is already over 1 at 0.3 eV, the lowest energy that is looked at, so no onset is given. A clear window, in which it stays under 1 just above the plasmon, is looked for only where the plasmon lies under 5 eV.", "At 633 nm, by axis, ε is 0.66 + 13i across c and −7.3 + 17i along c. Depending on the polarisation, it reflects 46% across c and 61% along c, a contrast of 15 points.", "The absorption of a small sphere of it in water has no strong, clear peak between 0.5 and 5 eV, but rises to 66 μm² per μm³ by 5 eV. The sphere's plasmon needs ε₁ near −3.5 and a small ε₂.", "From 3.76 eV to 5.68 eV, ε₁ is negative for one polarisation and positive for another, and that is the widest of several such stretches. But to count as hyperbolic it has to be larger in size than ε₂ in both, and no such range is 0.05 eV wide. Within that stretch it comes nearest at 4.96 eV, where ε is 1.2 + 7.9i across c and −3.0 + 5.3i along c."]}, "run_times": {"this_property": ["r²SCAN single point with independent-particle optics (10 atoms, 384 k-points, 192-point k-mesh for the optics, 141 bands, k·p interpolation between the k-points): 2.1 min on 4 vCPUs (Intel Xeon)."]}}